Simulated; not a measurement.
{"formula": "Ba4Pt2Ga3", "space_group": "C2/m", "property": "plasma frequency and Fermi velocity", "method": {"name": "r²SCAN", "program": "The DFT code and BoltzTraP2 26.3.1", "known_error": "In our tests on 28 metals, its plasma frequencies missed the measured ones by 13% in the median and were mostly too high, most of all in the magnets Fe and FeSn, at 1.7 and 2.6 times the measured."}, "notes": ["BoltzTraP2 interpolated the bands from 614 irreducible k-points. The sums over the Fermi surface are at 300 K, without spin–orbit coupling. The plasma frequency is Drude's, unscreened. All electrons are taken to have one mean free path λ, which isn't calculated. Correlations that make electrons heavier are left out."], "values": {"plasma_frequency_eV": 2.67, "rms_fermi_velocity_1e5_m_per_s": 3.96, "resistivity_times_mean_free_path_1e-16_ohm_m2": 29.6, "lowest_plasma_frequency_eV": 1.87, "highest_plasma_frequency_eV": 3.72, "resistivity_times_mean_free_path_along_best_axis_1e-16_ohm_m2": 17.3, "resistivity_times_mean_free_path_along_worst_axis_1e-16_ohm_m2": 49.7}, "structure": {"cell": {"a": 17.328, "b": 4.188, "c": 7.88, "beta": 108.68}, "sites": [["Ba", "4i", 0.2338, 0, 0.1894], ["Ba", "4i", 0.4217, 0, 0.6049], ["Pt", "4i", 0.4163, 0, 0.0468], ["Ga", "2a", 0, 0, 0], ["Ga", "4i", 0.0956, 0, 0.7746]], "relaxed_in": "r²SCAN", "starting_structure": "a calculated one from the Alexandria database"}, "ground_state": {"method": "r²SCAN", "program": "dft", "energy_above_hull_meV_per_atom": 103, "magnetic_order": "none"}, "notes_on_the_results": {"notes": ["The plasma frequency is 3.72 eV along b, 2.02 at 4° from the normal to the ab plane and 1.87 at 4° from a, with a root mean square of 2.67. On their own k-mesh, these sums have 0.52 states per eV and atom at the Fermi level.", "The resistivity times λ is 17.3 × 10⁻¹⁶ Ω m² along b, 43.1 at 8° from c and 49.7 at 8° from the normal to the bc plane, with a harmonic mean of 29.6."]}, "run_times": {"this_property": ["r²SCAN single point with band energies, 5 runs (9 atoms, 200 k-points): from 11 s (bands at 86 k-points) to 22 s (bands at 320 k-points) on 16 vCPUs (AMD EPYC), summing to 88 s.", "BoltzTraP2, band interpolation and Boltzmann transport, 3 runs (9 atoms): from 3 s (6 bands, 86 irreducible k-points) to 5 s (7 bands, 614 irreducible k-points) on 4 vCPUs (AMD EPYC), summing to 12 s.", "Together these used 24 vCPU-minutes."]}}